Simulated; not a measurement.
{"formula": "AgIrSbO6", "space_group": "P-31c", "property": "surface energy and work function", "of": {"face": "(1 0 -1 0)", "termination": "half a plane of Ag2O4, with IrSb at 1.52 Å beneath it as cut"}, "method": {"name": "r²SCAN on a slab", "program": "dft", "known_error": "In our r²SCAN tests on four faces of Fe and Ni, work functions were 0.25 to 1.0 eV too low, and Fe's mean surface energy matched measurement; other magnets' are untested."}, "notes": ["The slab was started in the crystal's magnetic order, and no other was tried at the face.", "The surface stress is rough: in our test on one face of a metal, it went from 0.8 to 1.9 N/m with the mesh and the thickness.", "The moments are sizes, for each element's outermost atoms, however deep those lie. Each is within a sphere whose radius is about 0.4 of its atom's shortest bond, so a change in that bond at the face changes the value by that alone.", "The cut leaves half of one plane on each side, and a face that ends in a whole plane can have very different values.", "The cut breaks 8.0 Ag–O (2.34 to 2.37 Å), 4.0 Ir–O (1.95 Å) and 4.0 Sb–O (2.00 Å) bonds per nm², for the two new faces together.", "The slab is bare and stoichiometric. A learned potential (PET-OMat) chose its cut and starting positions, from which r²SCAN relaxed it. A reconstruction may have been missed, and no other thickness was tried.", "The values leave out spin–orbit coupling.", "The remaining notes are on the crystal's structure and ground state.", "A non-collinear magnetic order, of which none was calculated, may be lower.", "Without a U, r²SCAN can turn an insulating oxide or halide with moments into a metal.", "The magnetic orders were compared without spin–orbit coupling, which is strong on Ir, and can change which is lowest.", "r²SCAN can give a metal moments that are too large, or that the real one lacks, and can choose the wrong order."], "caution": "Some of these results are doubtful; see the notes after them.", "values": {"surface_energy_J_per_m2": 1.06, "work_function_eV": 6.49, "tensile_surface_stress_averaged_over_directions_N_per_m": -1.1, "outer_atoms_move_out_from_slab_middle_A": {"O": {"least": 0.05, "greatest": 0.33}, "Ag": -0.16}, "moment_within_spheres_of_topmost_atoms_μB": {"Ir": 0.24}, "their_moment_within_spheres_in_the_crystal_μB": {"Ir": 0.83}}, "structure": {"cell": {"a": 5.246, "c": 9.572}, "sites": [["Ag", "2b", 0, 0, 0], ["Ir", "2c", "1/3", "2/3", 0.25], ["Sb", "2d", "2/3", "1/3", 0.25], ["O", "12i", 0.0092, 0.3754, 0.1381]], "relaxed_in": "r²SCAN", "starting_structure": "a calculated one from the Alexandria database", "slab": {"atoms": 72, "thickness_A": 18.2, "surface_cell": {"a": 5.25, "b": 9.57, "gamma": 89.7}}}, "ground_state": {"method": "r²SCAN", "program": "dft", "energy_above_hull_meV_per_atom": 74, "magnetic_order": "antiferromagnetic"}, "notes_on_the_results": {"notes": ["Relaxing moves O atoms by up to 1.3 Å, so the values are of a face that has rearranged, and may no longer end as it was cut.", "Another cut of this face gives 1.0 J/m².", "The remaining notes are on the crystal's structure and ground state.", "In its magnetic order, a distortion strains the crystal by up to 0.3% and shifts atoms by up to 0.02 Å, which is averaged out in the structure that is given."]}, "run_times": {"this_property": ["The learned potential PET-OMat, first guess at the structure, which DFT may not use (36 atoms): 12 s on 4 vCPUs (AMD EPYC).", "The learned potential PET-OMat, screening and relaxations of candidate slabs, 4 runs: from 99 s (at most 96 atoms, 1 face) to 6.8 min (at most 144 atoms, 5 faces) on 16 vCPUs (Intel Xeon), summing to 13 min.", "r²SCAN relaxation in a fixed cell, 5 runs (72 atoms, spin-polarised, cell with vacuum): from 5.1 min (28 k-points, 5 steps) to 9.3 min (28 k-points, 7 steps) on 16 vCPUs (Intel Xeon), summing to 37 min.", "r²SCAN single point, 8 runs (spin-polarised): from 89 s (36 atoms, 550 k-points) to 14 min (72 atoms, 66 k-points, cell with vacuum) on 16 vCPUs, summing to 65 min.", "Together these used 31 vCPU-hours.", "These runs were for 5 cuts of its faces together."]}}